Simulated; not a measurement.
{"formula": "ZrNbZn4", "space_group": "F-43m", "property": "electric field gradients and quadrupole couplings", "method": {"name": "r²SCAN", "program": "dft", "known_error": "In our tests on 74 crystals, none a known magnet or with a U, 83 quadrupole couplings lay typically 10% from the measured ones, but small ones can be far off, and in four salts with nearly degenerate d orbitals Fe's Mössbauer splittings were mostly 1.6 to 3 times too large."}, "notes": ["The gradients are for atoms at rest. Vzz is the tensor's principal value of largest size. A coupling is the size of eQVzz/h, for the isotope's tabulated quadrupole moment Q (Stone, IAEA, INDC(NDS)-0833, 2021).", "The remaining notes are on the crystal's structure and ground state.", "r²SCAN can give a metal moments that are too large, or that the real one lacks, and can choose the wrong order."], "caution": "Some of these results are doubtful; see the notes after them.", "values": {"sites": {"Zr": {"Vzz_1e21_V_per_m2": -2.71, "asymmetry": 0.0, "isotope": "91Zr", "quadrupole_coupling_size_MHz": 11.5, "highest_NQR_line_MHz": 3.45}, "Nb": {"Vzz_1e21_V_per_m2": -2.92, "asymmetry": 0.0, "isotope": "93Nb", "quadrupole_coupling_size_MHz": 22.6, "highest_NQR_line_MHz": 3.77}, "Zn": {"Vzz_1e21_V_per_m2": 4.72, "asymmetry": 0.0, "Vzz_axis": "along ⟨111⟩", "isotope": "67Zn", "quadrupole_coupling_size_MHz": 13.9, "highest_NQR_line_MHz": 4.18}}}, "structure": {"cell": {"a": 7.216}, "sites": [["Zr", "4a", 0, 0, 0], ["Nb", "4c", 0.25, 0.25, 0.25], ["Zn", "16e", 0.6245, 0.6245, 0.6245]], "relaxed_in": "r²SCAN", "starting_structure": "a calculated one from the Alexandria database"}, "ground_state": {"method": "r²SCAN", "program": "dft", "energy_above_hull_meV_per_atom": 23, "magnetic_order": "antiferromagnetic"}, "notes_on_the_results": {"notes": ["Among the atoms of Zn, Vzz lies along 4 different directions.", "At Zr and Nb, a coarser mesh of k-points may change the gradient by up to a quarter, or by 0.04 × 10²¹ V/m² where it is small.", "The gradients are those of the magnetic state, whose order, uneven filling of the orbitals or slight distortion can give a site a gradient or an asymmetry that the structure's symmetry forbids. Where it makes a site's atoms differ, the largest is given. Vzz runs from +3.79 to +4.72 at Zn. An NQR line leaves out the hyperfine field of that order, which would split it.", "The remaining notes are on the crystal's structure and ground state.", "In its magnetic order, a distortion strains the crystal by up to 0.9% and shifts atoms by up to 0.03 Å, which is averaged out in the structure that is given."]}, "run_times": {"this_property": ["r²SCAN single point with electric field gradients, 2 runs (12 atoms, spin-polarised): 28 s (500 k-points) and 50 s (1,323 k-points) on 16 vCPUs (AMD EPYC)."]}}